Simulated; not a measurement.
{"formula": "La3Ni2O7", "space_group": "Cmcm", "property": "surface energy and band edges", "of": {"face": "(5 1 1)", "termination": "5 O, with La6Ni4O4 at 1.24 Å beneath it as cut"}, "method": {"name": "r²SCAN on a slab", "program": "dft", "known_error": "Magnets with a gap are untested, and on ten faces of other crystals ionisation energies were on average 0.8 eV too low in r²SCAN and 0.4 eV off in HSE06, and up to 1.7 and 1.1 too low."}, "notes": ["The slab was started in the crystal's magnetic order, and no other was tried at the face.", "The moments are sizes, for each element's outermost atoms, however deep those lie. Each is within a sphere whose radius is about 0.4 of its atom's shortest bond, so a change in that bond at the face changes the value by that alone.", "The cut parts a slightly buckled plane of atoms, and a face that ends in the whole plane can have very different values.", "The cut breaks 27.9 La–O (2.42 to 3.10 Å) and 7.4 Ni–O (1.95 to 2.28 Å) bonds per nm², for the two new faces together.", "The slab's atoms weren't shaken in DFT, so any distortion that orders the orbitals at the face may have been missed. In our tests with a U on six faces whose ions have a choice of orbitals, shaking lowered two surface energies, by 12 and 23%.", "The slab is bare and stoichiometric. A learned potential (PET-OMat) chose its cut and starting positions, from which r²SCAN relaxed it, with its middle held. A reconstruction may have been missed.", "The remaining notes are on the crystal's structure and ground state.", "r²SCAN can choose the wrong magnetic order, or give one to a crystal that really has none."], "caution": "Some of these results are doubtful; see the notes after them.", "structure": {"cell": {"a": 20.506, "b": 5.467, "c": 5.38}, "sites": [["La", "4c", 0, 0.2485, 0.25], ["La", "8g", 0.18, 0.2396, 0.25], ["Ni", "8g", 0.0962, 0.7466, 0.25], ["O", "4c", 0, 0.691, 0.25], ["O", "8e", 0.0871, 0, 0], ["O", "8e", 0.392, 0, 0], ["O", "8g", 0.2044, 0.7933, 0.25]], "relaxed_in": "r²SCAN", "starting_structure": "a measured one from the Crystallography Open Database", "slab": {"atoms": 144, "thickness_A": 16.8, "surface_cell": {"a": 7.67, "b": 14.15, "gamma": 81.8}}}, "values": {"surface_energy_J_per_m2": 1.19, "ionisation_energy_eV": 5.0, "electron_affinity_eV": 4.58, "gap_at_face_eV": 0.42, "tensile_surface_stress_averaged_over_directions_N_per_m": 0.1, "outer_atoms_move_out_from_slab_middle_A": {"O": {"least": -0.42, "greatest": -0.17}}, "moment_within_spheres_of_topmost_atoms_μB": {"Ni": {"least": 1.02, "greatest": 1.41}}, "their_moment_within_spheres_in_the_crystal_μB": {"Ni": {"least": 1.07, "greatest": 1.39}}}, "ground_state": {"method": "r²SCAN", "program": "dft", "energy_above_hull_meV_per_atom": 0, "magnetic_order": "antiferromagnetic"}, "notes_on_the_results": {"notes": ["A calculation of the band edges in HSE06 failed.", "The surface stress isn't converged with thickness: a thinner slab gives -0.2 N/m.", "In r²SCAN+U (U = 2.4 eV on Ni) the crystal is a metal. Here it's relaxed and cut without the U, which our slabs keep only for closed shells, or for magnets with a clear gap. The slab's d or f electrons may still have settled in other orbitals than the crystal's, which isn't checked directly.", "The remaining notes are on the crystal's structure and ground state.", "A distortion to a lower symmetry strains the crystal by up to 0.3% and shifts atoms by up to 0.04 Å, which is averaged out in the structure that is given.", "Without a U, the gap in r²SCAN of a compound with moments on an open d shell can be several times too narrow."]}, "run_times": {"this_property": ["The learned potential PET-OMat, first guess at the structure, which DFT may not use (48 atoms): 12 s on 4 vCPUs (AMD EPYC).", "The learned potential PET-OMat, screening and relaxations of candidate slabs, 5 runs: from 11 s (at most 96 atoms) to 10 min (at most 200 atoms, 6 faces) on 16 vCPUs (AMD EPYC), summing to 25 min.", "r²SCAN relaxation in a fixed cell, 5 runs (spin-polarised, cell with vacuum): from 4.1 min (96 atoms, 6 k-points, 8 steps) to 12 min (144 atoms, 6 k-points, 10 steps) on 16 vCPUs (AMD EPYC), summing to 39 min.", "r²SCAN relaxation in a fixed cell (240 atoms, 6 k-points, spin-polarised, cell with vacuum, 9 steps): 16 min on 32 vCPUs (AMD EPYC).", "r²SCAN single point, 10 runs (spin-polarised): from 70 s (48 atoms, 4×4×4 k-mesh) to 6.5 min (144 atoms, 8 k-points, cell with vacuum) on 16 vCPUs (AMD EPYC), summing to 32 min.", "r²SCAN single point (240 atoms, 9 k-points, spin-polarised, cell with vacuum): 7.8 min on 32 vCPUs (AMD EPYC).", "r²SCAN single point with band energies, 4 runs (spin-polarised): from 15 s (24 atoms, 24 k-points, bands at 1 k-point) to 13 min (144 atoms, 8 k-points, bands at 17 k-points, cell with vacuum) on 16 vCPUs (AMD EPYC), summing to 26 min.", "r²SCAN single point with band energies (240 atoms, 9 k-points, bands at 14 k-points, spin-polarised, cell with vacuum): 14 min on 32 vCPUs (AMD EPYC).", "HSE06 single point with band energies (24 atoms, 24 k-points, bands at 6 k-points, spin-polarised): 2.4 min on 16 vCPUs (AMD EPYC).", "HSE06 single point, with its SCF unconverged, 3 runs (96 atoms, spin-polarised, cell with vacuum): from 28 min (9 k-points) to 1.8 h (6 k-points) on 32 vCPUs, summing to 2.8 h.", "HSE06 single point, unfinished (96 atoms, 9 k-points, spin-polarised, cell with vacuum): 13 h on 32 vCPUs (AMD EPYC).", "Together these used 542 vCPU-hours.", "These runs were for 3 cuts of its faces together."]}}